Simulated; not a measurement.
{"formula": "SrTaO3", "space_group": "Pnma", "property": "lattice thermal conductivity", "of": {"temperature_K": 600}, "method": {"name": "the phonons' Boltzmann equation with three-phonon, four-phonon and isotope scattering but none by electrons, and wave-like tunnelling between branches, on forces from r²SCAN", "program": "The DFT code, phono3py 4.13 and FourPhonon 1.3, with our own scripts for the force constants", "known_error": "In our test on six metals, against the lattice's part in published calculations that have the electrons' scattering, three came within 15% and three were about 2 to 4 times too high, and four carbides and nitrides that we checked for their high values were 4 to 9 times too high."}, "notes": ["The crystal is taken as perfectly ordered, and any mixing of its elements on one kind of site, as in a solid solution, would usually lower the conductivity, and greatly if their masses differ widely.", "The conductivity is a mean over directions, for the perfect lattice as it is at 0 K, whether or not that survives to this temperature.", "The force constants were fitted to the forces in 70 randomly displaced supercells, without the long-range forces of Born charges, which need a gap.", "In r²SCAN the crystal has no gap, or one of under 0.1 eV. Heat that electrons carry, which is most of a good metal's, is left out, and so is their scattering of phonons. In our test, InAs, InSb and black phosphorus, whose calculated gaps are under 0.1 eV, came within 13% of their measured conductivities. Cu, TiC and θ-TaN came within 15% of the lattice's part in published calculations that have that scattering, but W was 4 times as high. Al was about 2 to 3.5 times as high as published even without it. TiN, HfN, TaC and NbC, which were checked for their high values, were 4 to 9 times as high as published lattice parts.", "The strongest bonds set the cubic forces' share, which says little of a loosely held atom.", "The carriers' medians are weighted by the heat that each mode carries, and that of the free path needn't be the product of the other two. These medians follow whichever modes still carry the heat, so more scattering can raise them.", "Branches are counted from the lowest at each wavevector.", "The phonons' mesh has 405 wavevectors, and a listed mode's share of the heat is that of all its equivalent wavevectors together. The modes nearest Γ also stand for the longer waves that the mesh misses, so their shares, and those of the lowest frequencies, depend on the mesh. The four-phonon rates are sampled at random, so the lifetime and share of a mode that is scattered mostly that way can be far off.", "Tunnelling between branches is in the conductivity, and is left out of the shares of the heat and of the medians.", "An element's sites are numbered in the order in which the structure lists them.", "The heat capacity and the diffusivity too are the vibrations' alone.", "The supercells' electrons are smeared by 0.2 eV, which weakens any anomaly that comes from the Fermi surface.", "Wavevectors q are in the reciprocal axes of the conventional cell.", "The values leave out spin–orbit coupling."], "caution": "Some of these results are doubtful; see the notes after them.", "values": {"conductivity_W_per_m_K": 3.0, "conductivity_by_axis_W_per_m_K": {"a": 3.0, "b": 3.1, "c": 3.0}, "isotopically_pure_conductivity_W_per_m_K": 3.0, "conductivity_in_100_nm_grains_W_per_m_K": 2.9, "conductivity_by_axis_within_one_100_nm_grain_W_per_m_K": {"a": 2.8, "b": 3.0, "c": 2.8}, "frequency_below_which_heat_is_carried_in_100_nm_grains_cm-1": {"50%": 146, "90%": 411}, "percent_of_heat_by_the_lowest_three_branches_in_100_nm_grains": 26, "lattice_thermal_diffusivity_mm2_per_s": 1.0, "isochoric_heat_capacity_MJ_per_m3_K": 2.99, "heat_carriers": {"median_free_path_nm": 1.9, "median_speed_km_per_s": 2.6, "median_lifetime_ps": 0.87, "percent_of_heat_capacity_that_carries_half_the_heat": 9.3}, "frequency_below_which_heat_is_carried_cm-1": {"50%": 142, "90%": 403}, "percent_of_heat_by_frequency_cm-1": {"0 to 100": 34, "100 to 200": 31, "200 to 300": 14, "300 to 400": 11, "400 to 500": 2, "500 to 600": 0, "600 to 700": 8}, "percent_of_heat_by_branch": {"1": 14, "2": 11, "3": 4, "4": 1, "5": 3, "6": 0, "7 to 60": 67}, "modes_that_carry_the_most_heat": [{"branch": 5, "at": "q = (1/9, 1/5, 1/9)", "equivalent_wavevectors": 8, "frequency_cm-1": 74, "speed_km_per_s": 4.6, "lifetime_ps": 2.7, "percent_of_heat": 1.1}, {"branch": 1, "at": "q = (1/9, 1/5, 0)", "equivalent_wavevectors": 4, "frequency_cm-1": 35, "speed_km_per_s": 3.5, "lifetime_ps": 7.3, "percent_of_heat": 1.0}, {"branch": 1, "at": "q = (1/9, 1/5, 1/9)", "equivalent_wavevectors": 8, "frequency_cm-1": 34, "speed_km_per_s": 2.7, "lifetime_ps": 6.8, "percent_of_heat": 1.0}, {"branch": 1, "at": "q = (0, 1/5, 1/9)", "equivalent_wavevectors": 4, "frequency_cm-1": 35, "speed_km_per_s": 3.4, "lifetime_ps": 7.2, "percent_of_heat": 0.9}, {"branch": 1, "at": "q = (0, 0, 1/9)", "equivalent_wavevectors": 2, "frequency_cm-1": 18, "speed_km_per_s": 2.7, "lifetime_ps": 20, "percent_of_heat": 0.8}, {"branch": 3, "at": "q = (0, 0, 1/9)", "equivalent_wavevectors": 2, "frequency_cm-1": 38, "speed_km_per_s": 5.7, "lifetime_ps": 4.2, "percent_of_heat": 0.7}, {"branch": 2, "at": "q = (0, 1/5, 1/9)", "equivalent_wavevectors": 4, "frequency_cm-1": 36, "speed_km_per_s": 3.4, "lifetime_ps": 6.0, "percent_of_heat": 0.7}, {"branch": 2, "at": "q = (1/9, 1/5, 1/9)", "equivalent_wavevectors": 8, "frequency_cm-1": 46, "speed_km_per_s": 3.4, "lifetime_ps": 3.4, "percent_of_heat": 0.7}], "heat_capacity_weighted_anharmonic_linewidth_percent_of_frequency": 4.6, "cubic_forces_at_classical_thermal_displacements_percent_of_harmonic": 20, "four_phonon_percent_of_heat_carrying_phonons_scattering": 26, "tunnelling_percent_of_conductivity": 19}, "structure": {"cell": {"a": 5.68, "b": 8.082, "c": 5.686}, "sites": [["Sr", "4c", 0.005, 0.25, 0.4997], ["Ta", "4a", 0, 0, 0], ["O", "4c", 0.4988, 0.25, 0.4864], ["O", "8d", 0.2256, 0.5068, 0.2743]], "relaxed_in": "r²SCAN", "starting_structure": "a calculated one from the Open Quantum Materials Database"}, "ground_state": {"method": "r²SCAN", "program": "dft", "energy_above_hull_meV_per_atom": 72, "magnetic_order": "none"}, "notes_on_the_results": {"notes": ["The conductivity would be 37% higher without four-phonon scattering, and 2% lower in the relaxation-time approximation.", "Our own correction for the longest sound waves, which phono3py's mesh samples poorly, gives 4% of the conductivity.", "The grains' walls are taken to scatter every phonon. The conductivity in grains includes 0.56 W/(m K) of tunnelling, which was calculated again with the walls' scattering added to the modes' widths. The values by axis within one grain include tunnelling.", "Tunnelling isn't calculated again for the mean values without four-phonon scattering and with one isotope of each element, but is held at 0.56 W/(m K).", "By the fitted force constants, the lowest optical mode at Γ is 39 cm⁻¹, with 67% of its kinetic energy on O (34% on O1 and 34% on O2) and 33% on Sr; and the lowest mode of the waves that double the cell, at q = (0, 1/2, 0), is 55 cm⁻¹, moving the atoms mostly along a, with 47% of its kinetic energy on Ta, 43% on Sr and 10% on O. Under 40 cm⁻¹ the fit can be off by tens of cm⁻¹, and can hide a weak instability. A mode can be low because its atoms are heavy, so these shares needn't show which atom is held most loosely. But a separate calculation by frozen waves gave 17 cm⁻¹ for the lowest optical mode at Γ. So at least one of the two calculations is off there, and the conductivity may be too.", "At 600 K its phonons are strongly damped. Heat then also shifts their frequencies, which is left out, and can change the value by a third or more.", "In its harmonic spectrum, by frozen waves, a mode at Γ or on the zone's boundary is too soft, beside the calculation's noise, to be sure of its frequency or that it's real."]}, "run_times": {"this_property": ["Drawing of randomly displaced supercells: 2 s on 4 vCPUs (AMD EPYC).", "r²SCAN single point, 74 runs: from 16 s (60 atoms, 30 k-points) to 95 s (100 atoms, 36 k-points) on 16 vCPUs (AMD EPYC), summing to 62 min.", "phono3py and FourPhonon, phonon Boltzmann transport with three-phonon scattering and randomly sampled four-phonon processes, after a fit of force constants to given forces (20 atoms, 405 three-phonon q-points): 4.3 min on 16 vCPUs (AMD EPYC).", "Together these used 18 vCPU-hours."]}}